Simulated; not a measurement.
{"formula": "Nd2Te3", "space_group": "Pnma", "property": "the gap and the moments in HISS, a hybrid with two range separations", "method": {"name": "a middle-range hybrid, starting from the crystal as relaxed in r²SCAN+rVV10", "program": "dft", "run_in": "HISS", "in_general": "HISS has exact exchange only at middle range (Lucero et al., 2012). Spin–orbit coupling and zero-point motion are left out. Allowing for those, in our tests it usually beat HSE06 in main-group semiconductors above 1.5 eV (tetrahedral ones mostly within 0.3), copper and silver halides, and wide-gap ionic crystals, though there it stays too narrow. Narrower gaps were too wide, and transition-metal oxides' by up to 3 eV. The DFT code gives the levels and the moments, and our own scripts find the band edges among them.", "caveats": ["The 4f electrons of Nd are held in the core, so these bands lack their levels, some of which may really lie inside a gap.", "Spin–orbit coupling, which is left out, may narrow or close this gap. In our tests on 257 tellurides, pooled over methods from PBE and r²SCAN to hybrids and G₀W₀, it took 0.2 eV off the gap in the median, and up to 0.6.", "The authors of HISS fitted its three parameters partly to the band gaps of a small set of solids, and this crystal may have been among them.", "Our PAW files hold the 4f electrons of Nd in the core, as those of a trivalent ion, so its 4f moments and levels are left out unless a method treats that shell by name."]}, "notes": ["The DFT code calculated the crystal as relaxed in r²SCAN+rVV10, with no atom moved, in HISS, which has exact exchange only at middle range, on PBE: at most 36%, where two electrons are 0.8 Å apart, and none where they meet or are far apart.", "The 4f electrons of Nd are held in the core, so these bands lack their levels, some of which may really lie inside a gap."], "structure": {"cell": {"a": 12.294, "b": 4.411, "c": 11.982}, "sites": [["Nd", "4c", 0.0166, 0.25, 0.1874], ["Nd", "4c", 0.1961, 0.25, 0.4985], ["Te", "4c", 0.1193, 0.25, 0.9428], ["Te", "4c", 0.2748, 0.25, 0.1982], ["Te", "4c", 0.4569, 0.25, 0.8764]], "relaxed_in": "r²SCAN+rVV10", "starting_structure": "a measured one from the Crystallography Open Database"}, "values": {"band_gap_by_HISS_in_eV": 0.55, "excess_of_the_least_direct_gap_over_the_band_gap_by_HISS_in_eV": 0}, "notes_on_the_results": {"notes": ["Band gap (HISS): 0.55 eV, direct, at Γ. Spin–orbit coupling, which is left out, may narrow or close this gap. In our tests on 257 tellurides, pooled over methods from PBE and r²SCAN to hybrids and G₀W₀, it took 0.2 eV off the gap in the median, and up to 0.6. r²SCAN+rVV10's own gap is 0.14 eV, and direct."]}, "run_times": {"this_calculation": ["HISS single point with band energies, 2 runs (20 atoms, 20 k-points): 2.7 min (bands at 2 k-points) and 8.2 min (bands at 5 k-points) on 32 vCPUs (AMD EPYC)."]}}